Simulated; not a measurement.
{"formula": "Hf3Pd4Sb4", "space_group": "Pm", "property": "plasma frequency and Fermi velocity", "method": {"name": "r²SCAN", "program": "The DFT code and BoltzTraP2 26.3.1", "known_error": "In our tests on 28 metals, its plasma frequencies missed the measured ones by 13% in the median and were mostly too high, most of all in the magnets Fe and FeSn, at 1.7 and 2.6 times the measured."}, "notes": ["BoltzTraP2 interpolated the bands from 1860 irreducible k-points. The sums over the Fermi surface are at 300 K, without spin–orbit coupling. The plasma frequency is Drude's, unscreened. All electrons are taken to have one mean free path λ, which isn't calculated. Correlations that make electrons heavier are left out."], "caution": "Some of these results are doubtful; see the notes after them.", "structure": {"cell": {"a": 6.882, "b": 4.16, "c": 7.962, "beta": 90.82}, "sites": [["Hf", "1a", 0, 0, 0], ["Hf", "1a", 0.4863, 0, 0.096], ["Hf", "1b", 0.567, 0.5, 0.4993], ["Pd", "1a", 0.4196, 0, 0.7321], ["Pd", "1a", 0.8866, 0, 0.3613], ["Pd", "1b", 0.1832, 0.5, 0.2245], ["Pd", "1b", 0.655, 0.5, 0.8621], ["Sb", "1a", 0.28, 0, 0.4187], ["Sb", "1a", 0.8173, 0, 0.6829], ["Sb", "1b", 0.2553, 0.5, 0.8903], ["Sb", "1b", 0.7739, 0.5, 0.18]], "relaxed_in": "r²SCAN", "starting_structure": "a calculated one from the Open Quantum Materials Database"}, "values": {"plasma_frequency_eV": 1.11, "rms_fermi_velocity_1e5_m_per_s": 2.7, "resistivity_times_mean_free_path_1e-16_ohm_m2": 117, "lowest_plasma_frequency_eV": 0.56, "highest_plasma_frequency_eV": 1.55, "resistivity_times_mean_free_path_along_best_axis_1e-16_ohm_m2": 62.1, "resistivity_times_mean_free_path_along_worst_axis_1e-16_ohm_m2": 360}, "ground_state": {"method": "r²SCAN", "program": "dft", "energy_above_hull_meV_per_atom": 108, "magnetic_order": "none"}, "notes_on_the_results": {"notes": ["The plasma frequency is 1.55 eV along b, 0.98 at 8° from the normal to the ab plane and 0.56 at 8° from a, with a root mean square of 1.11. On their own k-mesh, these sums have 0.13 states per eV and atom at the Fermi level.", "The resistivity times λ is 62.1 × 10⁻¹⁶ Ω m² along b, 148 at 4° from the normal to the ab plane and 360 at 4° from a, with a harmonic mean of 117.", "In this method it has few carriers, whose number rests on a slight overlap of the bands, so these figures are only rough.", "The remaining notes are on the crystal's structure and ground state.", "The crystal lies 108 meV per atom above another structure of this formula, one from OQMD in space group I-42m."]}, "run_times": {"this_property": ["r²SCAN single point with band energies, 8 runs (11 atoms, 200 k-points): from 30 s (bands at 95 k-points) to 1.7 min (bands at 930 k-points) on 16 vCPUs, summing to 10 min.", "BoltzTraP2, band interpolation and Boltzmann transport, 4 runs (11 atoms): from 2 s (3 bands, 95 irreducible k-points) to 12 s (4 bands, 1,860 irreducible k-points) on 4 vCPUs (AMD EPYC), summing to 19 s.", "Together these used 2.8 vCPU-hours."]}}